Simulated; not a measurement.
{"material": "TiSi on CdSe(10-10)", "family": "semiconductors under one contact", "design": {"semiconductor": "CdSe", "face": "(10-10)", "contact": "TiSi"}, "name": "TiSi on CdSe(10-10)", "semiconductor": "CdSe", "semiconductor_face": "(10-10)", "contact": "TiSi", "contact_structure": "FeB type", "contact_space_group": "Pnma", "spin": "none, so any magnetic order is left out", "terminating_element": null, "segregated_element": null, "method": "Periodic cells of alternating semiconductor and contact, each with two interfaces and its own orientation of the contact, which takes the strain. The learned potential PET-MAD chose each cell's endings and arrangement. Our DFT code then relaxed all but the semiconductor's middle in r²SCAN (PAW, 480 eV). A barrier joins r²SCAN's Fermi level to the bulk's HSE06 band edges through the electrostatic potential in that middle, with spin–orbit coupling in the valence edge. It and the interface energy are means of the cell's two interfaces. The interface energy is against the bulk semiconductor and the strained contact, whose strain energy is the learned potential's, at the chemical potentials given, which are in the middle of any range that is left free, and against the pure element for any added atoms. That with no reservoir has each cell at the potentials that favour it least, of those that the two crystals allow. A relaxation has settled once its forces are under 0.12 eV/Å and the next step promises under 0.03 eV, or once they are under 0.35 eV/Å and two steps have gained under 0.03 eV.", "check_against_measurements": {"summary": "The calculated electron barriers were compared with 84 published values, for cleanly laid metals and a few silicides on 16 semiconductors, and their difference between two semiconductors under one contact was 0.42 eV off (root mean square), or 0.38 eV without two partly finished cases. Diamond, SiC, GaN and ZnO were then set aside, as their barriers had been 0.6 to 1.2 eV off in separate checks of changing the contact, and on the other eleven it was 0.30 eV off, against 0.58 eV for predicting none, with barriers that were 0.16 eV too low on average, and nearly 0.4 eV on ZnS, ZnTe and CdTe. The difference between two contacts on one III–V crystal was worse than predicting none, and so was that between two nitrides or other such compounds on Si or Ge. On Ge, counting a later comparison, six of the seven contacts that were calculated under 0.35 eV measure 0.49 to 0.60. The ordered alloys, InAs, GaSb, AlSb, AlP, BP, BAs, BeTe, CdSe, the polar faces of CdS, compound contacts on any of these but Si and Ge, hole barriers, interface energies and the effect of changing the face are unchecked.", "properties": {"electron barrier": {"bar": "missed, with an error in a change of 0.42 eV, against a bar of 0.40 and 1.50 for predicting no change, once two partly finished cases are counted", "least_change_taken_as_resolved": "0.45 eV"}}, "failed": {"a barrier's change between two contacts on one III–V crystal": "an error in a change of 0.22 eV, against a bar of 0.40 and 0.17 for predicting no change", "a barrier's change between two nitrides or other such compounds on Si or Ge": "an error in a change of 0.36 eV, against a bar of 0.40 and 0.26 for predicting no change"}}, "notes": ["every interface is clean and at 0 K; the search lets the outer 3 to 4 Å of each crystal mix, which for a reactive metal can take up most or all of the contact, as that may be only 11 Å thick", "the search is short and can miss the lowest arrangement, and the barriers have no image lowering or band bending", "the k-mesh is shifted to leave out the zone's centre, so states at a band's very edge aren't sampled; a negative barrier means that the Fermi level lies in the band, and its size is rough", "VASP supplied the band edges' small steps from the k-mesh to the true extrema, and the spin–orbit shift"], "caution": "Some of these results are doubtful; see the notes after them.", "electron_barrier_eV": -0.13, "hole_barrier_eV": 1.55, "hse06_band_gap_eV": 1.41, "interface_energy_J_per_m2": 0.8, "interface_energy_with_no_reservoir_J_per_m2": 1.48, "values_are": "means over the cells", "cells_without_a_result": 0, "barrier_standard_error_eV": 0.16, "barrier_standard_error_is": "from the difference between a cell's two interfaces", "chemical_potentials_against_the_elements_eV": {"Cd": -0.76, "Se": -0.76, "Ti": -0.8, "Si": -0.8}, "cells": [{"contact_face": "(101)", "contact_strains_percent": [6.0, -2.4], "area_angstrom2": 61.6, "formula": "Cd26Se29Si24Ti29", "electron_barrier_eV": -0.13, "hole_barrier_eV": 1.55, "interface_energy_J_per_m2": 0.58, "rough_electron_barriers_at_the_semiconductors_upper_and_lower_faces_from_the_field_in_its_middle_eV": [0.1, -0.37], "depth_of_the_deepest_atom_whose_bonding_differs_from_the_bulks_angstrom": 5.1, "k_mesh": [4, 4, 1], "largest_force_eV_per_angstrom": 0.046, "relaxation_settled": true, "thickest_mixed_layer_angstrom": 0.1, "contact_atoms": 53, "contact_atoms_over_3.6_angstrom_from_the_semiconductors": 33, "structure_from_the_learned_potential": {"lattice_angstrom": [[0.0, 7.089, 0.0], [-8.692, 0.0, 0.0], [3.12, 0.18, 39.262]], "species": ["Si", "Ti", "Si", "Ti", "Si", "Si", "Si", "Si", "Ti", "Ti", "Si", "Si", "Ti", "Ti", "Ti", "Ti", "Se", "Se", "Se", "Se", "Cd", "Cd", "Cd", "Se", "Se", "Cd", "Cd", "Se", "Cd", "Se", "Cd", "Se", "Cd", "Se", "Cd", "Se", "Cd", "Se", "Cd", "Se", "Cd", "Se", "Cd", "Se", "Cd", "Se", "Cd", "Se", "Cd", "Se", "Cd", "Se", "Cd", "Se", "Cd", "Se", "Cd", "Se", "Se", "Cd", "Cd", "Se", "Cd", "Cd", "Cd", "Se", "Cd", "Se", "Se", "Ti", "Se", "Se", "Ti", "Ti", "Ti", "Ti", "Si", "Si", "Ti", "Ti", "Si", "Si", "Si", "Si", "Ti", "Ti", "Si", "Si", "Ti", "Ti", "Ti", "Ti", "Si", "Si", "Ti", "Ti", "Si", "Si", "Si", "Si", "Ti", "Ti", "Si", "Si", "Ti", "Ti", "Ti", "Ti"], "cartesian_positions_angstrom": [[-5.652, 5.8, -15.735], [-3.737, 4.034, -15.762], [-5.655, 2.269, -15.73], [-3.745, 0.491, -15.752], [-0.789, 4.033, -15.429], [-0.786, 0.494, -15.427], [-2.212, 5.81, -14.707], [-2.214, 2.263, -14.696], [-8.036, 5.799, -14.303], [-8.037, 2.27, -14.282], [-6.092, 0.488, -14.144], [-6.093, 4.036, -14.129], [-4.307, 5.802, -13.284], [-4.314, 2.26, -13.28], [-1.728, 4.046, -12.935], [-1.716, 0.486, -12.926], [-0.173, 5.831, -11.857], [-0.217, 2.261, -11.826], [-3.802, 4.029, -11.54], [-3.703, 0.479, -11.471], [-6.569, 0.658, -11.174], [-8.538, 4.052, -9.863], [-6.55, 0.003, -8.545], [-2.072, 4.322, -8.258], [-6.558, 4.369, -8.196], [-2.166, 6.833, -7.626], [-8.67, 3.472, -6.774], [-8.611, 0.828, -6.929], [-4.295, 3.448, -6.916], [-4.435, 0.797, -6.958], [-4.346, 7.088, -4.391], [-4.346, 4.424, -4.391], [-8.692, 7.088, -4.391], [-8.692, 4.424, -4.391], [-6.519, 3.544, -3.136], [-6.519, 0.879, -3.136], [-2.173, 3.544, -3.136], [-2.173, 0.879, -3.136], [-2.173, 7.088, -0.627], [-2.173, 4.424, -0.627], [-6.519, 7.088, -0.627], [-6.519, 4.424, -0.627], [-4.346, 3.544, 0.627], [-4.346, 0.879, 0.627], [-8.692, 3.544, 0.627], [-8.692, 0.879, 0.627], [-8.692, 7.088, 3.136], [-8.692, 4.424, 3.136], [-4.346, 7.088, 3.136], [-4.346, 4.424, 3.136], [-2.173, 3.544, 4.391], [-2.173, 0.879, 4.391], [-6.519, 3.544, 4.391], [-6.519, 0.879, 4.391], [-6.632, 7.063, 6.886], [-6.514, 4.387, 6.917], [-2.112, 7.128, 6.873], [-2.195, 4.408, 6.954], [-4.377, 0.833, 8.052], [-0.02, 3.459, 8.159], [-4.351, 3.493, 8.234], [-8.705, 0.798, 8.318], [-1.052, 5.761, 9.99], [-3.62, 6.701, 10.298], [-7.452, 4.232, 10.583], [-4.794, 4.005, 10.877], [-4.901, 1.521, 12.091], [-7.129, 5.982, 12.836], [-7.466, 2.466, 12.846], [-4.27, 5.924, 13.08], [-2.23, 4.25, 13.175], [-2.2, 0.613, 13.204], [-0.605, 5.968, 14.257], [-0.771, 2.442, 14.281], [-6.621, 0.701, 14.601], [-6.672, 4.198, 14.641], [-4.925, 2.453, 15.482], [-4.939, 5.983, 15.534], [-3.001, 4.23, 15.638], [-3.008, 0.654, 15.64], [-0.103, 0.675, 16.006], [-0.124, 4.206, 16.023], [-1.529, 5.99, 16.764], [-1.555, 2.437, 16.783], [-7.289, 5.984, 17.09], [-7.304, 2.442, 17.105], [-5.381, 0.69, 17.08], [-5.38, 4.199, 17.092], [-3.775, 5.988, 18.089], [-3.776, 2.441, 18.111], [-1.036, 4.216, 18.573], [-1.033, 0.665, 18.572], [-8.084, 5.988, 19.533], [-8.088, 2.443, 19.538], [-6.146, 4.215, 19.55], [-6.146, 0.67, 19.545], [-3.258, 4.216, 19.912], [-3.256, 0.669, 19.912], [-4.643, 5.989, 20.698], [-4.644, 2.441, 20.701], [-1.757, 5.986, 21.059], [-1.758, 2.442, 21.062], [-8.51, 4.216, 21.068], [-8.512, 0.67, 21.072], [-6.865, 5.987, 22.029], [-6.867, 2.442, 22.03], [-4.132, 4.213, 22.516], [-4.126, 0.669, 22.523]]}, "structure_relaxed_in_r2scan": {"lattice_angstrom": [[0.0, 7.089, 0.0], [-8.692, 0.0, 0.0], [3.072, 0.175, 39.257]], "species": ["Si", "Ti", "Si", "Ti", "Si", "Si", "Si", "Si", "Ti", "Ti", "Si", "Si", "Ti", "Ti", "Ti", "Ti", "Se", "Se", "Se", "Se", "Cd", "Cd", "Cd", "Se", "Se", "Cd", "Cd", "Se", "Cd", "Se", "Cd", "Se", "Cd", "Se", "Cd", "Se", "Cd", "Se", "Cd", "Se", "Cd", "Se", "Cd", "Se", "Cd", "Se", "Cd", "Se", "Cd", "Se", "Cd", "Se", "Cd", "Se", "Cd", "Se", "Cd", "Se", "Se", "Cd", "Cd", "Se", "Cd", "Cd", "Cd", "Se", "Cd", "Se", "Se", "Ti", "Se", "Se", "Ti", "Ti", "Ti", "Ti", "Si", "Si", "Ti", "Ti", "Si", "Si", "Si", "Si", "Ti", "Ti", "Si", "Si", "Ti", "Ti", "Ti", "Ti", "Si", "Si", "Ti", "Ti", "Si", "Si", "Si", "Si", "Ti", "Ti", "Si", "Si", "Ti", "Ti", "Ti", "Ti"], "cartesian_positions_angstrom": [[-5.657, 5.801, -15.74], [-3.75, 4.033, -15.759], [-5.661, 2.266, -15.734], [-3.758, 0.491, -15.746], [-0.795, 4.034, -15.444], [-0.792, 0.493, -15.435], [-2.213, 5.807, -14.704], [-2.211, 2.264, -14.696], [-8.057, 5.799, -14.333], [-8.056, 2.273, -14.314], [-6.09, 0.487, -14.137], [-6.089, 4.035, -14.146], [-4.298, 5.797, -13.259], [-4.3, 2.267, -13.265], [-1.73, 4.045, -12.943], [-1.716, 0.486, -12.943], [-0.163, 5.834, -11.874], [-0.197, 2.25, -11.836], [-3.774, 4.028, -11.507], [-3.664, 0.481, -11.443], [-6.571, 0.654, -11.175], [-8.555, 4.058, -9.911], [-6.538, -0.001, -8.554], [-2.087, 4.32, -8.229], [-6.58, 4.364, -8.183], [-2.175, 6.84, -7.635], [-8.683, 3.468, -6.783], [-8.618, 0.822, -6.922], [-4.32, 3.463, -6.942], [-4.435, 0.809, -6.938], [-4.346, 7.088, -4.391], [-4.346, 4.424, -4.391], [-8.692, 7.088, -4.391], [-8.692, 4.424, -4.391], [-6.519, 3.544, -3.136], [-6.519, 0.879, -3.136], [-2.173, 3.544, -3.136], [-2.173, 0.879, -3.136], [-2.173, 7.088, -0.627], [-2.173, 4.424, -0.627], [-6.519, 7.088, -0.627], [-6.519, 4.424, -0.627], [-4.346, 3.544, 0.627], [-4.346, 0.879, 0.627], [-8.692, 3.544, 0.627], [-8.692, 0.879, 0.627], [-8.692, 7.088, 3.136], [-8.692, 4.424, 3.136], [-4.346, 7.088, 3.136], [-4.346, 4.424, 3.136], [-2.173, 3.544, 4.391], [-2.173, 0.879, 4.391], [-6.519, 3.544, 4.391], [-6.519, 0.879, 4.391], [-6.625, 7.076, 6.901], [-6.505, 4.404, 6.884], [-2.103, 7.144, 6.9], [-2.178, 4.424, 6.931], [-4.373, 0.863, 8.03], [-0.004, 3.475, 8.178], [-4.344, 3.518, 8.199], [-8.686, 0.818, 8.307], [-1.082, 5.732, 9.994], [-3.613, 6.716, 10.285], [-7.43, 4.234, 10.577], [-4.779, 4.051, 10.836], [-4.915, 1.521, 11.995], [-7.082, 5.972, 12.85], [-7.448, 2.461, 12.858], [-4.261, 5.939, 13.104], [-2.234, 4.237, 13.196], [-2.194, 0.588, 13.223], [-0.57, 5.955, 14.268], [-0.768, 2.434, 14.273], [-6.613, 0.703, 14.625], [-6.682, 4.179, 14.671], [-4.923, 2.45, 15.536], [-4.935, 5.972, 15.544], [-2.99, 4.234, 15.652], [-3.003, 0.63, 15.658], [-0.087, 0.67, 16.01], [-0.119, 4.192, 16.036], [-1.508, 5.984, 16.776], [-1.549, 2.423, 16.775], [-7.276, 5.974, 17.098], [-7.29, 2.44, 17.134], [-5.367, 0.674, 17.102], [-5.37, 4.201, 17.12], [-3.746, 5.982, 18.094], [-3.759, 2.435, 18.116], [-1.051, 4.202, 18.571], [-1.051, 0.665, 18.576], [-8.094, 5.981, 19.535], [-8.098, 2.436, 19.547], [-6.177, 4.208, 19.551], [-6.173, 0.667, 19.545], [-3.266, 4.209, 19.919], [-3.265, 0.665, 19.921], [-4.668, 5.982, 20.693], [-4.672, 2.437, 20.701], [-1.77, 5.982, 21.067], [-1.775, 2.436, 21.071], [-8.541, 4.212, 21.074], [-8.545, 0.663, 21.077], [-6.885, 5.984, 22.021], [-6.888, 2.434, 22.029], [-4.178, 4.21, 22.513], [-4.178, 0.666, 22.516]]}}, {"contact_face": "(001)", "contact_strains_percent": [0.2, -2.4], "area_angstrom2": 92.4, "formula": "Cd37Se41Si38Ti42", "electron_barrier_eV": -0.13, "hole_barrier_eV": 1.55, "interface_energy_J_per_m2": 1.02, "rough_electron_barriers_at_the_semiconductors_upper_and_lower_faces_from_the_field_in_its_middle_eV": [-0.35, 0.08], "depth_of_the_deepest_atom_whose_bonding_differs_from_the_bulks_angstrom": 4.4, "k_mesh": [4, 2, 1], "largest_force_eV_per_angstrom": 0.089, "relaxation_settled": true, "thickest_mixed_layer_angstrom": 0.8, "contact_atoms": 80, "contact_atoms_over_3.6_angstrom_from_the_semiconductors": 51, "structure_from_the_learned_potential": {"lattice_angstrom": [[0.0, 7.089, 0.0], [-13.038, 0.0, 0.0], [3.049, 1.866, 37.509]], "species": ["Ti", "Ti", "Ti", "Ti", "Si", "Si", "Si", "Si", "Si", "Si", "Si", "Si", "Ti", "Ti", "Ti", "Ti", "Ti", "Ti", "Ti", "Si", "Si", "Ti", "Si", "Se", "Se", "Se", "Ti", "Se", "Se", "Cd", "Cd", "Cd", "Se", "Se", "Se", "Se", "Cd", "Cd", "Cd", "Cd", "Se", "Cd", "Se", "Cd", "Se", "Cd", "Se", "Cd", "Se", "Cd", "Se", "Cd", "Se", "Cd", "Se", "Cd", "Se", "Cd", "Se", "Cd", "Se", "Cd", "Se", "Cd", "Se", "Cd", "Se", "Cd", "Se", "Cd", "Se", "Cd", "Se", "Cd", "Se", "Cd", "Se", "Cd", "Se", "Cd", "Se", "Cd", "Se", "Cd", "Se", "Cd", "Se", "Cd", "Cd", "Cd", "Se", "Se", "Se", "Se", "Cd", "Cd", "Se", "Cd", "Cd", "Se", "Se", "Se", "Ti", "Si", "Ti", "Si", "Ti", "Si", "Ti", "Ti", "Ti", "Si", "Ti", "Ti", "Si", "Ti", "Si", "Si", "Si", "Si", "Si", "Si", "Ti", "Ti", "Ti", "Ti", "Ti", "Ti", "Ti", "Ti", "Si", "Si", "Si", "Si", "Si", "Si", "Si", "Si", "Ti", "Ti", "Ti", "Ti", "Ti", "Ti", "Ti", "Ti", "Si", "Si", "Si", "Si", "Si", "Si", "Si", "Si", "Ti", "Ti", "Ti", "Ti"], "cartesian_positions_angstrom": [[-4.998, 6.14, -15.777], [-11.539, 6.116, -15.738], [-11.549, 2.6, -15.732], [-5.041, 2.605, -15.684], [-3.207, 0.832, -15.679], [-3.187, 4.367, -15.681], [-9.697, 4.356, -15.658], [-9.74, 0.828, -15.567], [-13.041, 4.368, -14.665], [-6.486, 0.776, -14.666], [-6.481, 4.425, -14.652], [-12.958, 0.798, -14.566], [-1.793, 6.163, -14.505], [-1.78, 2.573, -14.5], [-8.287, 6.137, -14.482], [-8.248, 2.602, -14.474], [-10.533, 4.349, -13.32], [-4.054, 4.396, -13.335], [-4.083, 0.861, -13.326], [-12.507, 2.69, -13.142], [-5.966, 6.148, -13.145], [-10.717, 0.782, -13.095], [-12.519, 5.993, -13.081], [-5.854, 2.66, -12.811], [-9.166, 2.573, -12.084], [-9.217, 6.105, -12.082], [-0.81, 0.794, -12.096], [-2.822, 6.186, -12.044], [-2.654, 2.618, -12.021], [-6.589, 7.39, -10.795], [-11.389, 3.619, -10.562], [-0.701, 5.119, -10.539], [-11.882, 0.911, -10.51], [-2.12, 4.386, -8.286], [-6.498, 4.246, -8.404], [-10.78, 4.346, -8.099], [-10.907, 6.975, -8.15], [-6.615, 6.867, -8.111], [-2.233, 6.835, -7.472], [-8.481, 3.513, -6.898], [-8.761, 0.836, -6.922], [-4.458, 3.606, -6.94], [-4.456, 0.892, -6.892], [-13.036, 3.596, -6.887], [-13.038, 0.909, -6.872], [-4.346, 7.088, -4.391], [-4.346, 4.424, -4.391], [-13.038, 7.088, -4.391], [-13.038, 4.424, -4.391], [-8.692, 7.088, -4.391], [-8.692, 4.424, -4.391], [-6.519, 3.544, -3.136], [-6.519, 0.879, -3.136], [-2.173, 3.544, -3.136], [-2.173, 0.879, -3.136], [-10.865, 3.544, -3.136], [-10.865, 0.879, -3.136], [-2.173, 7.088, -0.627], [-2.173, 4.424, -0.627], [-10.865, 7.088, -0.627], [-10.865, 4.424, -0.627], [-6.519, 7.088, -0.627], [-6.519, 4.424, -0.627], [-4.346, 3.544, 0.627], [-4.346, 0.879, 0.627], [-13.038, 3.544, 0.627], [-13.038, 0.879, 0.627], [-8.692, 3.544, 0.627], [-8.692, 0.879, 0.627], [-13.038, 7.088, 3.136], [-13.038, 4.424, 3.136], [-8.692, 7.088, 3.136], [-8.692, 4.424, 3.136], [-4.346, 7.088, 3.136], [-4.346, 4.424, 3.136], [-2.173, 3.544, 4.391], [-2.173, 0.879, 4.391], [-10.865, 3.544, 4.391], [-10.865, 0.879, 4.391], [-6.519, 3.544, 4.391], [-6.519, 0.879, 4.391], [-10.854, 7.178, 6.889], [-10.918, 4.489, 6.804], [-6.481, 7.13, 6.938], [-6.551, 4.449, 6.965], [-2.168, 7.082, 6.872], [-2.135, 4.402, 6.925], [-8.786, 3.524, 8.03], [-12.986, 3.276, 7.84], [-4.353, 3.543, 8.122], [-0.003, 0.713, 8.287], [-4.281, 0.857, 8.221], [-8.714, 0.89, 8.277], [-10.294, 4.404, 10.226], [-12.249, 6.532, 10.625], [-9.892, 1.104, 10.644], [-3.656, 4.025, 10.695], [-3.652, 1.273, 10.832], [-1.334, 4.968, 11.604], [-6.652, 6.227, 11.789], [-6.578, 2.627, 11.849], [-0.206, 2.461, 11.838], [-8.447, 4.432, 11.877], [-3.278, 6.38, 12.806], [-11.633, 4.386, 12.862], [-9.848, 6.273, 12.9], [-5.172, 4.503, 12.9], [-9.806, 2.6, 12.935], [-11.668, 0.936, 13.043], [-5.322, 0.811, 13.098], [-7.512, 6.196, 14.278], [-2.858, 4.397, 14.227], [-7.499, 2.694, 14.287], [-0.972, 2.698, 14.249], [-2.862, 1.041, 14.258], [-1.047, 6.252, 14.253], [-9.36, 4.45, 14.354], [-9.283, 0.893, 14.433], [0.455, 4.467, 15.3], [-6.041, 4.467, 15.36], [0.428, 0.916, 15.378], [-6.088, 0.911, 15.434], [-4.232, 6.252, 15.424], [-10.788, 6.235, 15.475], [-4.261, 2.698, 15.452], [-10.781, 2.668, 15.484], [-8.464, 0.915, 16.814], [-1.974, 0.909, 16.724], [-8.48, 4.454, 16.763], [-1.984, 4.472, 16.699], [-6.655, 2.705, 16.856], [-0.153, 2.706, 16.811], [-6.656, 6.214, 16.852], [-0.156, 6.219, 16.811], [-3.405, 2.695, 17.87], [-9.93, 2.687, 17.906], [-3.41, 6.23, 17.869], [-9.926, 6.231, 17.893], [-5.228, 0.917, 18.001], [-11.755, 0.914, 17.974], [-5.222, 4.46, 17.996], [-11.747, 4.461, 17.969], [-7.52, 2.685, 19.282], [-0.997, 2.686, 19.238], [-7.51, 6.231, 19.272], [-0.996, 6.239, 19.24], [-9.342, 0.913, 19.359], [-2.816, 0.916, 19.323], [-9.334, 4.46, 19.35], [-2.802, 4.462, 19.347], [-6.083, 0.932, 20.432], [0.447, 0.924, 20.387], [-6.078, 4.441, 20.428], [0.431, 4.459, 20.384], [-4.264, 2.685, 20.448], [-10.778, 2.694, 20.502], [-4.269, 6.232, 20.45], [-10.794, 6.224, 20.449]]}, "structure_relaxed_in_r2scan": {"lattice_angstrom": [[0.0, 7.089, 0.0], [-13.038, 0.0, 0.0], [3.057, 1.858, 37.556]], "species": ["Ti", "Ti", "Ti", "Ti", "Si", "Si", "Si", "Si", "Si", "Si", "Si", "Si", "Ti", "Ti", "Ti", "Ti", "Ti", "Ti", "Ti", "Si", "Si", "Ti", "Si", "Se", "Se", "Se", "Ti", "Se", "Se", "Cd", "Cd", "Cd", "Se", "Se", "Se", "Se", "Cd", "Cd", "Cd", "Cd", "Se", "Cd", "Se", "Cd", "Se", "Cd", "Se", "Cd", "Se", "Cd", "Se", "Cd", "Se", "Cd", "Se", "Cd", "Se", "Cd", "Se", "Cd", "Se", "Cd", "Se", "Cd", "Se", "Cd", "Se", "Cd", "Se", "Cd", "Se", "Cd", "Se", "Cd", "Se", "Cd", "Se", "Cd", "Se", "Cd", "Se", "Cd", "Se", "Cd", "Se", "Cd", "Se", "Cd", "Cd", "Cd", "Se", "Se", "Se", "Se", "Cd", "Cd", "Se", "Cd", "Cd", "Se", "Se", "Se", "Ti", "Si", "Ti", "Si", "Ti", "Si", "Ti", "Ti", "Ti", "Si", "Ti", "Ti", "Si", "Ti", "Si", "Si", "Si", "Si", "Si", "Si", "Ti", "Ti", "Ti", "Ti", "Ti", "Ti", "Ti", "Ti", "Si", "Si", "Si", "Si", "Si", "Si", "Si", "Si", "Ti", "Ti", "Ti", "Ti", "Ti", "Ti", "Ti", "Ti", "Si", "Si", "Si", "Si", "Si", "Si", "Si", "Si", "Ti", "Ti", "Ti", "Ti"], "cartesian_positions_angstrom": [[-5.031, 6.142, -15.794], [-11.563, 6.123, -15.79], [-11.575, 2.611, -15.772], [-5.048, 2.609, -15.684], [-3.216, 0.83, -15.693], [-3.194, 4.37, -15.68], [-9.71, 4.362, -15.648], [-9.755, 0.834, -15.551], [-13.064, 4.368, -14.686], [-6.507, 0.77, -14.644], [-6.514, 4.431, -14.64], [-12.969, 0.817, -14.63], [-1.819, 6.176, -14.512], [-1.808, 2.572, -14.481], [-8.328, 6.139, -14.481], [-8.272, 2.607, -14.471], [-10.56, 4.357, -13.304], [-4.021, 4.398, -13.318], [-4.06, 0.839, -13.323], [-12.518, 2.684, -13.177], [-5.986, 6.135, -13.141], [-10.709, 0.793, -13.083], [-12.529, 6.042, -13.181], [-5.882, 2.65, -12.889], [-9.168, 2.578, -12.06], [-9.258, 6.099, -12.045], [-0.796, 0.798, -12.126], [-2.78, 6.184, -12.008], [-2.701, 2.573, -11.97], [-6.81, 7.362, -10.845], [-11.272, 3.529, -10.446], [-0.5, 5.114, -10.622], [-11.898, 0.881, -10.463], [-2.106, 4.397, -8.327], [-6.461, 4.267, -8.394], [-10.748, 4.363, -7.977], [-10.906, 6.986, -8.137], [-6.577, 6.896, -8.153], [-2.221, 6.835, -7.512], [-8.44, 3.512, -6.9], [-8.735, 0.841, -6.918], [-4.395, 3.624, -6.973], [-4.434, 0.908, -6.889], [-13.057, 3.601, -6.908], [-13.044, 0.92, -6.847], [-4.346, 7.088, -4.391], [-4.346, 4.424, -4.391], [-13.038, 7.088, -4.391], [-13.038, 4.424, -4.391], [-8.692, 7.088, -4.391], [-8.692, 4.424, -4.391], [-6.519, 3.544, -3.136], [-6.519, 0.879, -3.136], [-2.173, 3.544, -3.136], [-2.173, 0.879, -3.136], [-10.865, 3.544, -3.136], [-10.865, 0.879, -3.136], [-2.173, 7.088, -0.627], [-2.173, 4.424, -0.627], [-10.865, 7.088, -0.627], [-10.865, 4.424, -0.627], [-6.519, 7.088, -0.627], [-6.519, 4.424, -0.627], [-4.346, 3.544, 0.627], [-4.346, 0.879, 0.627], [-13.038, 3.544, 0.627], [-13.038, 0.879, 0.627], [-8.692, 3.544, 0.627], [-8.692, 0.879, 0.627], [-13.038, 7.088, 3.136], [-13.038, 4.424, 3.136], [-8.692, 7.088, 3.136], [-8.692, 4.424, 3.136], [-4.346, 7.088, 3.136], [-4.346, 4.424, 3.136], [-2.173, 3.544, 4.391], [-2.173, 0.879, 4.391], [-10.865, 3.544, 4.391], [-10.865, 0.879, 4.391], [-6.519, 3.544, 4.391], [-6.519, 0.879, 4.391], [-10.848, 7.177, 6.904], [-10.943, 4.497, 6.782], [-6.483, 7.141, 6.954], [-6.537, 4.46, 6.932], [-2.173, 7.089, 6.888], [-2.146, 4.412, 6.902], [-8.768, 3.525, 7.985], [-13.006, 3.278, 7.816], [-4.358, 3.547, 8.139], [-0.008, 0.724, 8.256], [-4.29, 0.87, 8.194], [-8.701, 0.896, 8.23], [-10.12, 4.415, 10.156], [-12.19, 6.53, 10.627], [-9.978, 1.208, 10.601], [-3.639, 4.065, 10.654], [-3.68, 1.313, 10.85], [-1.304, 5.01, 11.632], [-6.641, 6.213, 11.785], [-6.548, 2.622, 11.805], [-0.225, 2.48, 11.829], [-8.4, 4.422, 11.924], [-3.289, 6.375, 12.815], [-11.661, 4.35, 12.937], [-9.878, 6.232, 12.932], [-5.15, 4.498, 12.884], [-9.812, 2.601, 12.959], [-11.674, 0.924, 13.046], [-5.325, 0.812, 13.106], [-7.52, 6.188, 14.288], [-2.888, 4.418, 14.238], [-7.486, 2.688, 14.266], [-0.987, 2.692, 14.238], [-2.867, 1.011, 14.279], [-1.071, 6.243, 14.29], [-9.362, 4.44, 14.405], [-9.28, 0.878, 14.414], [0.444, 4.459, 15.336], [-6.046, 4.458, 15.367], [0.423, 0.9, 15.37], [-6.095, 0.905, 15.446], [-4.212, 6.25, 15.474], [-10.773, 6.227, 15.523], [-4.251, 2.683, 15.489], [-10.774, 2.652, 15.51], [-8.469, 0.901, 16.821], [-1.984, 0.901, 16.741], [-8.483, 4.456, 16.799], [-1.982, 4.463, 16.709], [-6.654, 2.697, 16.869], [-0.148, 2.688, 16.83], [-6.645, 6.204, 16.873], [-0.151, 6.219, 16.842], [-3.396, 2.688, 17.898], [-9.928, 2.682, 17.926], [-3.396, 6.221, 17.908], [-9.928, 6.225, 17.928], [-5.235, 0.908, 18.034], [-11.762, 0.91, 18.013], [-5.225, 4.454, 18.046], [-11.757, 4.455, 18.009], [-7.523, 2.683, 19.289], [-0.99, 2.677, 19.243], [-7.512, 6.228, 19.284], [-0.992, 6.233, 19.265], [-9.347, 0.911, 19.371], [-2.819, 0.913, 19.351], [-9.348, 4.454, 19.369], [-2.803, 4.454, 19.38], [-6.096, 0.93, 20.471], [0.432, 0.913, 20.423], [-6.089, 4.438, 20.467], [0.423, 4.457, 20.423], [-4.257, 2.68, 20.501], [-10.786, 2.685, 20.516], [-4.263, 6.233, 20.497], [-10.791, 6.226, 20.476]]}}], "notes_on_the_results": {"notes": ["in cells 1 and 2 the two interfaces together are rich in the semiconductor's anions, as the search could choose among a face's endings and add atoms; a real contact with fewer to draw on could have another barrier", "at electron barriers under 0.16 eV the Fermi level is inside r²SCAN's own conduction band, whose electrons may hold the barrier up", "the search could add or remove atoms at the chemical potentials given, as if from a reservoir, and the interface energy includes what that gained; had the two crystals been their only source, with pure elements left over, the same cells would give 1.48 J/m², or less if those elements reacted in turn", "the calculated gap is 0.2 to 0.4 eV narrower than the measured one"]}, "run_times": ["structure search with the learned potential PET-MAD, 3 runs (108 to 158 atoms): 571 to 943 s each on 16 vCPUs (AMD EPYC, Intel Xeon).", "r²SCAN relaxation in our DFT code, 2 runs (108 to 158 atoms): 151 to 280 s each on 16 vCPUs (AMD EPYC).", "r²SCAN single point in our DFT code (108 atoms): 1,242 s on 16 vCPUs (Intel Xeon).", "r²SCAN single point in our DFT code (158 atoms): 208 s on 16 vCPUs (AMD EPYC)."]}